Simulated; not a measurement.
{"material": "Ru(0001) on Al-ended Ti₂AlC(0001) (211 MAX structure)", "family": "metal films on ceramics with which they would react", "design": {"metal": "Ru(0001)", "substrate": "Ti2AlC(0001):Al"}, "interface": "Ru(0001) on Al-ended Ti₂AlC(0001) (211 MAX structure)", "metal_structure": "hcp", "model": "A clean film on a clean face, at 0 K. It is strained to a common cell with at least six of its atoms to a layer, and never to a smaller one or a multiple of that, even where the two lattices match, so it usually meets the face at many different sites. The work of adhesion is the work to part them, or twice the metal's surface energy if that is less. The contact angle follows from it by the Young–Dupré equation.", "method": "r²SCAN+rVV10 with PAW at 450 eV, in the DFT code. The learned potential PET-MAD searched for the face's reconstruction and the film's placing, and DFT relaxed the lowest that it found, with the ceramic's lower half held and the film's outer layers rigid. There is no dipole correction. Each material's crystal and surface energy, and an insulator's band edges, were calculated once beforehand, and aren't among this design's timed runs.", "check_against_measurements": {"summary": "This method failed its check. On 45 pairs that would react, changes in the work of adhesion were 1.3 J/m² from those of liquid drops, mostly read at second hand, where 0.45 was allowed and predicting none gives 0.94. Under half of the large changes had the right sign. The drops' works were divided by 0.78, for temperature. A real drop lies on the products of its reaction, while this film lies on the unreacted crystal. The angle was not scored, and the height and any barrier are unchecked.", "properties": {}}, "warnings": ["This face's ending names its highest atoms, or an ionic crystal's highest cation, which needn't make up its whole outer plane."], "work_of_adhesion_J_per_m2": 4.6, "work_to_part_J_per_m2": 4.6, "work_to_part_before_sides_relax_J_per_m2": 4.95, "work_to_part_by_PET_MAD_J_per_m2": 3.93, "given_back_as_sides_relax_J_per_m2": {"film": 0.06, "ceramic": 0.29}, "contact_angle_degrees": 65, "metal_surface_energy_J_per_m2": 3.24, "ceramic_surface_energy_mean_of_both_faces_J_per_m2": 2.33, "first_layer_above_highest_ceramic_atom_angstrom": 2.02, "first_layer_to_nearest_ceramic_atom": {"Ru–Al": {"least_angstrom": 2.5, "mean_angstrom": 2.54, "film_atoms": 9, "film_atoms_near_the_least": 9, "near_means_within_angstrom": 0.35}, "Ru–Ti": {"least_angstrom": 4.44, "mean_angstrom": 4.53, "film_atoms": 9, "film_atoms_near_the_least": 9, "near_means_within_angstrom": 0.35}, "Ru–C": {"least_angstrom": 5.57, "mean_angstrom": 5.67, "film_atoms": 9, "film_atoms_near_the_least": 9, "near_means_within_angstrom": 0.35}}, "in_the_top_angstrom_of_a_cell_of_the_bare_face": "1 Al", "area_angstrom2": 56.4, "film_principal_strains": [-0.0023, -0.0023], "angle_as_laid_between_film_shortest_in_plane_bond_and_face_shortest_repeat_degrees": 19.1, "k_mesh": [4, 4, 1], "crystals": ["Ti₂AlC is indexed in P63/mmc, with a = 3.049 Å, c = 13.687 Å, as DFT relaxed it. It started from the Materials Project's entry mp-12990, which PET-MAD relaxed first."], "structure_relaxed_by_PET_MAD": {"cell_angstrom": [[-1.525, 7.923, 0.0], [-7.624, 2.641, 0.0], [0.0, 0.0, 30.936]], "elements": ["Al", "Al", "Al", "Al", "Al", "Al", "Al", "Ti", "Ti", "Ti", "Ti", "Ti", "Ti", "Ti", "C", "C", "C", "C", "C", "C", "C", "Ti", "Ti", "Ti", "Ti", "Ti", "Ti", "Ti", "Al", "Al", "Al", "Al", "Al", "Al", "Al", "Ti", "Ti", "Ti", "Ti", "Ti", "Ti", "Ti", "C", "C", "C", "C", "C", "C", "C", "Ti", "Ti", "Ti", "Ti", "Ti", "Ti", "Ti", "Ru", "Ru", "Ru", "Ru", "Ru", "Ru", "Ru", "Ru", "Ru", "Ru", "Ru", "Ru", "Ru", "Ru", "Ru", "Ru", "Ru", "Ru", "Ru", "Ru", "Ru", "Ru", "Ru", "Ru", "Ru", "Ru", "Ru", "Ru", "Ru", "Ru", "Ru", "Ru", "Ru", "Ru", "Ru", "Ru"], "positions_angstrom": [[-2.941, 3.127, 16.962], [-7.623, 6.153, 17.017], [-2.345, 0.45, 16.935], [-5.83, 3.809, 16.962], [-1.496, 7.069, 16.937], [-6.506, 8.887, 16.962], [-3.809, 5.667, 16.936], [-1.541, 4.416, 14.699], [-6.083, 7.04, 14.697], [-7.637, 4.379, 14.696], [-4.538, 4.373, 14.581], [-7.628, 9.728, 14.582], [-3.095, 1.733, 14.582], [-3.054, 7.038, 14.587], [-7.624, 7.912, 13.526], [-4.59, 7.906, 13.462], [-6.111, 5.278, 13.525], [-3.037, 5.272, 13.462], [-4.578, 2.636, 13.434], [-1.524, 2.644, 13.526], [-0.008, 0.012, 13.461], [-3.03, 3.515, 12.325], [-7.628, 6.158, 12.374], [-1.529, 0.889, 12.336], [-6.113, 3.537, 12.325], [-1.516, 6.152, 12.336], [-6.115, 8.78, 12.325], [-4.589, 6.15, 12.336], [-1.525, 4.401, 10.059], [-6.099, 7.042, 10.059], [-7.624, 4.401, 10.059], [-4.574, 4.401, 10.059], [-7.624, 9.683, 10.059], [-3.049, 1.761, 10.059], [-3.049, 7.042, 10.059], [-3.05, 3.52, 7.792], [-7.624, 6.161, 7.792], [-1.525, 0.88, 7.792], [-6.1, 3.52, 7.792], [-1.525, 6.161, 7.792], [-6.1, 8.802, 7.792], [-4.575, 6.161, 7.792], [-7.624, 7.922, 6.618], [-4.575, 7.922, 6.618], [-6.099, 5.281, 6.618], [-3.05, 5.281, 6.618], [-4.575, 2.641, 6.618], [-1.525, 2.641, 6.618], [-1.525, 7.922, 6.618], [-1.525, 4.401, 5.5], [-6.099, 7.042, 5.5], [-7.624, 4.401, 5.5], [-4.575, 4.401, 5.5], [-7.624, 9.683, 5.5], [-3.05, 1.761, 5.5], [-3.05, 7.042, 5.5], [-13.266, 14.681, 18.98], [-10.662, 13.781, 19.079], [-15.783, 15.551, 19.081], [-12.675, 12.04, 18.982], [-10.118, 11.144, 19.043], [-15.256, 12.848, 18.981], [-13.77, 17.344, 19.043], [-11.21, 16.36, 19.041], [-16.278, 18.157, 19.08], [-14.749, 14.344, 21.165], [-12.218, 13.495, 21.165], [-9.66, 12.597, 21.178], [-14.219, 11.728, 21.165], [-11.682, 10.856, 21.135], [-9.148, 9.941, 21.134], [-15.251, 17.007, 21.176], [-12.732, 16.127, 21.134], [-10.176, 15.242, 21.176], [-13.22, 14.655, 23.308], [-10.679, 13.774, 23.308], [-15.762, 15.535, 23.308], [-12.712, 12.014, 23.308], [-10.171, 11.134, 23.308], [-15.253, 12.894, 23.308], [-13.729, 17.296, 23.308], [-11.187, 16.415, 23.308], [-16.27, 18.176, 23.308], [-14.745, 14.361, 25.436], [-12.204, 13.481, 25.436], [-9.663, 12.601, 25.436], [-14.237, 11.72, 25.436], [-11.696, 10.84, 25.436], [-9.154, 9.96, 25.436], [-15.253, 17.002, 25.436], [-12.712, 16.122, 25.436], [-10.171, 15.242, 25.436]]}, "structure_relaxed_by_DFT": {"cell_angstrom": [[-1.525, 7.923, 0.0], [-7.624, 2.641, 0.0], [0.0, 0.0, 30.936]], "elements": ["Al", "Al", "Al", "Al", "Al", "Al", "Al", "Ti", "Ti", "Ti", "Ti", "Ti", "Ti", "Ti", "C", "C", "C", "C", "C", "C", "C", "Ti", "Ti", "Ti", "Ti", "Ti", "Ti", "Ti", "Al", "Al", "Al", "Al", "Al", "Al", "Al", "Ti", "Ti", "Ti", "Ti", "Ti", "Ti", "Ti", "C", "C", "C", "C", "C", "C", "C", "Ti", "Ti", "Ti", "Ti", "Ti", "Ti", "Ti", "Ru", "Ru", "Ru", "Ru", "Ru", "Ru", "Ru", "Ru", "Ru", "Ru", "Ru", "Ru", "Ru", "Ru", "Ru", "Ru", "Ru", "Ru", "Ru", "Ru", "Ru", "Ru", "Ru", "Ru", "Ru", "Ru", "Ru", "Ru", "Ru", "Ru", "Ru", "Ru", "Ru", "Ru", "Ru", "Ru"], "positions_angstrom": [[-2.932, 3.141, 16.942], [-7.627, 6.151, 17.013], [-2.3, 0.474, 16.922], [-5.838, 3.8, 16.941], [-1.486, 7.021, 16.922], [-6.485, 8.876, 16.942], [-3.845, 5.683, 16.922], [-1.541, 4.415, 14.679], [-6.078, 7.04, 14.68], [-7.634, 4.375, 14.679], [-4.537, 4.363, 14.583], [-7.616, 9.729, 14.583], [-3.1, 1.738, 14.583], [-3.051, 7.038, 14.583], [-7.621, 7.914, 13.523], [-4.589, 7.905, 13.46], [-6.106, 5.276, 13.522], [-3.033, 5.273, 13.46], [-4.576, 2.636, 13.424], [-1.525, 2.642, 13.522], [-0.006, 0.014, 13.46], [-3.028, 3.516, 12.323], [-7.625, 6.158, 12.375], [-1.528, 0.89, 12.335], [-6.11, 3.538, 12.323], [-1.513, 6.153, 12.335], [-6.113, 8.781, 12.323], [-4.586, 6.15, 12.335], [-1.525, 4.401, 10.059], [-6.099, 7.042, 10.059], [-7.624, 4.401, 10.059], [-4.574, 4.401, 10.059], [-7.624, 9.683, 10.059], [-3.049, 1.761, 10.059], [-3.049, 7.042, 10.059], [-3.05, 3.52, 7.792], [-7.624, 6.161, 7.792], [-1.525, 0.88, 7.792], [-6.1, 3.52, 7.792], [-1.525, 6.161, 7.792], [-6.1, 8.802, 7.792], [-4.575, 6.161, 7.792], [-7.624, 7.922, 6.618], [-4.575, 7.922, 6.618], [-6.099, 5.281, 6.618], [-3.05, 5.281, 6.618], [-4.575, 2.641, 6.618], [-1.525, 2.641, 6.618], [-1.525, 7.922, 6.618], [-1.525, 4.401, 5.5], [-6.099, 7.042, 5.5], [-7.624, 4.401, 5.5], [-4.575, 4.401, 5.5], [-7.624, 9.683, 5.5], [-3.05, 1.761, 5.5], [-3.05, 7.042, 5.5], [-13.248, 14.682, 19.0], [-10.66, 13.785, 19.06], [-15.776, 15.549, 19.06], [-12.674, 12.032, 19.001], [-10.125, 11.131, 19.048], [-15.258, 12.86, 18.999], [-13.747, 17.341, 19.046], [-11.215, 16.384, 19.046], [-16.272, 18.161, 19.06], [-14.751, 14.356, 21.142], [-12.211, 13.492, 21.142], [-9.667, 12.599, 21.148], [-14.228, 11.724, 21.142], [-11.683, 10.851, 21.137], [-9.155, 9.948, 21.136], [-15.251, 17.006, 21.149], [-12.728, 16.133, 21.136], [-10.176, 15.25, 21.148], [-13.224, 14.66, 23.24], [-10.682, 13.78, 23.24], [-15.765, 15.541, 23.24], [-12.715, 12.02, 23.24], [-10.174, 11.139, 23.24], [-15.257, 12.9, 23.24], [-13.732, 17.301, 23.24], [-11.191, 16.421, 23.24], [-16.273, 18.182, 23.24], [-14.748, 14.367, 25.368], [-12.207, 13.487, 25.368], [-9.666, 12.606, 25.368], [-14.24, 11.726, 25.368], [-11.699, 10.846, 25.368], [-9.158, 9.966, 25.368], [-15.256, 17.008, 25.368], [-12.715, 16.128, 25.368], [-10.174, 15.247, 25.368]]}, "notes_on_the_results": {"warnings": ["By PET-MAD's energies of known phases, these two would react, by 0.38 eV an atom. This is their contact before any new phase has grown."]}, "run_times": ["search of a film's placings with PET-MAD (92 atoms): 48 s on 16 vCPUs (Intel Xeon).", "r²SCAN+rVV10 relaxation of a slab, 5 runs (36 to 92 atoms): 47 to 449 s each on 16 vCPUs (AMD EPYC, Intel Xeon)."]}